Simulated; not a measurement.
{"formula": "CaCo2P2", "space_group": "I4/mmm", "property": "shifts of the vibrations at Γ with pressure", "method": {"name": "harmonic modes at Γ, from force constants by displacements in r²SCAN, in cells with 2% less and more volume, with the shape and atoms relaxed, in the same magnetic order", "program": "The DFT code, with our own scripts for the modes and their slopes", "known_error": "In our only test on a metal, Sb, the slope was nearly twice the measured one, while in 14 insulators without moments, half of 62 measured slopes, all under 10 cm⁻¹ per GPa, were met within 0.4."}, "notes": ["A Grüneisen parameter is −d ln ν/d ln V, and a slope is that times the frequency over the bulk modulus, both at zero pressure and 0 K.", "In our tests on 20 non-magnetic metals in r²SCAN, 1.5 times the k-points along each axis changed the highest line's Grüneisen parameter by 3% or less in 18, and by 10 and 14% in the other two.", "In our tests, two codes' Grüneisen parameters differed by up to 0.15 for lines above 170 cm⁻¹, and mostly by up to 0.4 for those from 90 to 150, and none under 90 was compared.", "The k-points can move a metal's low modes far: in our tests a denser mesh raised one by half in one metal, and made a large imaginary one real in another.", "The remaining notes are on the crystal's structure and ground state.", "r²SCAN can give a metal moments that are too large, or that the real one lacks, and can choose the wrong order."], "caution": "Some of these results are doubtful; see the notes after them.", "values": {"highest_mode_slope_cm-1_per_GPa": 3.9, "highest_mode_gruneisen_parameter": 0.99, "least_gruneisen_parameter_of_modes_from_50_cm-1": 0.99, "modes": [{"frequency_cm-1": 200, "symmetry": "B1g", "allowed_in": "Raman", "gruneisen_parameter": 1.25, "slope_cm-1_per_GPa": 2.6, "kinetic_energy_and_motion": "Co 100%"}, {"frequency_cm-1": 206, "symmetry": "Eu", "allowed_in": "infrared", "gruneisen_parameter": 2.43, "slope_cm-1_per_GPa": 5.3, "kinetic_energy_and_motion": "Ca 78%, Co 21%"}, {"frequency_cm-1": 209, "symmetry": "Eg", "allowed_in": "Raman", "gruneisen_parameter": 1.28, "slope_cm-1_per_GPa": 2.8, "kinetic_energy_and_motion": "Co 75%, P 25%"}, {"frequency_cm-1": 239, "symmetry": "A2u", "allowed_in": "infrared", "gruneisen_parameter": 1.94, "slope_cm-1_per_GPa": 4.9, "kinetic_energy_and_motion": "Ca 82%"}, {"frequency_cm-1": 330, "symmetry": "A1g", "allowed_in": "Raman", "gruneisen_parameter": 1.62, "slope_cm-1_per_GPa": 5.6, "kinetic_energy_and_motion": "P 100%"}, {"frequency_cm-1": 335, "symmetry": "A2u", "allowed_in": "infrared", "gruneisen_parameter": 1.19, "slope_cm-1_per_GPa": 4.2, "kinetic_energy_and_motion": "P 65%, Co 35%; stretches Co–P"}, {"frequency_cm-1": 356, "symmetry": "Eu", "allowed_in": "infrared", "gruneisen_parameter": 1.07, "slope_cm-1_per_GPa": 4.0, "kinetic_energy_and_motion": "P 71%, Co 25%; stretches Co–P"}, {"frequency_cm-1": 370, "symmetry": "Eg", "allowed_in": "Raman", "gruneisen_parameter": 0.99, "slope_cm-1_per_GPa": 3.9, "kinetic_energy_and_motion": "P 75%, Co 25%; stretches Co–P"}], "bulk_modulus_GPa": 95, "percent_change_of_axes_for_1_percent_of_volume": {"a": 0.2, "c": 0.61}}, "structure": {"cell": {"a": 3.84, "c": 9.527}, "sites": [["Ca", "2a", 0, 0, 0], ["Co", "4d", 0, 0.5, 0.25], ["P", "4e", 0, 0, 0.366]], "relaxed_in": "r²SCAN", "starting_structure": "a calculated one from the Materials Project"}, "ground_state": {"method": "r²SCAN", "program": "dft", "energy_above_hull_meV_per_atom": 0, "magnetic_order": "ferromagnetic"}, "notes_on_the_results": {"notes": ["If it's really a metal, free electrons largely hide the infrared lines.", "A separate calculation of its harmonic spectrum, by frozen waves, found no imaginary mode at its own wavevectors."]}, "run_times": {"this_property": ["r²SCAN relaxation in a fixed cell, 7 runs (5 atoms, 1,600 k-points, spin-polarised): from 9 s (1 step) to 14 s (3 steps) on 16 vCPUs, summing to 85 s.", "r²SCAN finite-difference Γ-point phonons with their ground state, 3 runs (5 atoms, 1,600 k-points, spin-polarised): 2.7 to 3.4 min each on 16 vCPUs, summing to 9.2 min.", "Together these used 2.8 vCPU-hours."]}}